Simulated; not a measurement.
{"material": "amorphous SiO₂/largely crystalline HfO₂ with an oxide layer of 75% Tl and 25% Sc", "family": "dipole layers between amorphous silica and largely crystalline hafnia", "design": {"dopant": "Sc", "codopant": "Tl", "share": 75}, "added_cations_1e14_per_cm2": {"Sc": 1.81, "Tl": 5.44}, "method": "Learned potentials made this structure. NEP89 quenched the two films, and PET-MAD relaxed them, and then, with every mass set to 25 u, melted the middle of the stack at 5000 K, held it at 3200 K for 4.5 ps, cooled it to 1400 K in 9 ps and then to 100 K, and relaxed it. r²SCAN at 500 eV (PAW, Γ point, dipole correction) then relaxed it for up to 12 steps, towards 0.12 eV/Å. Atoms tagged 0 stayed where the potentials put them, and those tagged 2 moved as one body. The undoped stacks' and crystalline oxides' values were calculated beforehand in the DFT code, with the same PAW files. A threshold shift is the vacuum step of a blank, which is the same stack with a layer of HfO₂, less this stack's.", "check_against_measurements": "This method missed its check: for six elements, differences between mean shifts were 0.32 V off, where 0.25 was allowed and predicting no change gives 0.44. That supports a large change's direction, and not its size. The other quantities are unchecked. Measured with Sc alone, in other stacks: −0.05 V for a whole film of its oxide, with fixed charge taken out (Adachi et al., ECS Transactions 11(4), 157, 2007). No measured shift was compared for Tl.", "limits": "There is no silicon channel, gate metal or fixed charge, and the layer was put at the interface by hand. The potentials have no explicit long-range electrostatics. PET-MAD's energies favour large dipoles more than r²SCAN's do, so it probably exaggerates differences between layers. The slab's free faces can set its gap. The melt's height is fixed by an assumed volume for each oxide, which the added thickness mostly repeats.", "note": "This is one small glass. Its step scatters from glass to glass by 0.6 to 1.2 V, depending on the layer, so only the mean of many is a prediction. A state's shares are as the DFT code divides it among the atoms, and another division would give other shares.", "zero_of_the_shifts": "The blank only adds HfO₂ to HfO₂, which should shift nothing, yet its vacuum step lies 0.26 ± 0.05 V from that of the stack with no layer, for an unknown cause. So the zero of these shifts is unsure by about that much, and those from the blank were mostly more negative than the measured ones.", "threshold_shift_of_all_cells_V": {"mean": -1.043, "standard_error": 0.072, "cells": 125, "mean_from_the_stack_with_no_layer": -0.776}, "r2SCAN": {"vacuum_step_hafnia_less_silica_eV": -0.21, "slab_gap_eV": 3.218, "highest_filled_state_shares": {"O": 0.49, "Si": 0.02, "Hf": 0.02, "Tl": 0.47, "Sc": 0.0}, "lowest_empty_state_shares": {"O": 0.32, "Si": 0.02, "Hf": 0.03, "Tl": 0.52, "Sc": 0.11}, "threshold_shift_V": -1.374, "largest_force_left_eV_per_angstrom": 0.078, "dopants": {"Sc": {"effective_coordination_number": 5.1, "oxygen_bond_angstrom": 2.102, "share_of_its_oxygens_on_Si": 0.36, "share_of_its_oxygens_on_Hf": 0.82}, "Tl": {"effective_coordination_number": 3.89, "oxygen_bond_angstrom": 2.645, "share_of_its_oxygens_on_Si": 0.77, "share_of_its_oxygens_on_Hf": 0.5}}, "Si_O_Si_bridges": 42, "oxygens_on_one_Si": 12, "O_O_bonds": 0}, "structure_from_the_learned_potentials": {"cell_angstrom": [10.5, 10.5, 29.0], "elements": "O O Si O O O O Si O O O Si O O O Si O Si Si O O O O O O O Si O Si Si O O O Si O O Si O Si O Si O O O O Si O O Si O Si O O O O Si O O Si O O Si Si O O Si Si O Si Si O O O Hf O Hf O Hf Hf Hf Hf Hf O O O O O Hf O O O O O O O Hf O Hf O Hf O Hf O O Hf O Hf O Hf O O O Hf O O O O Hf O O O O O Hf O Hf Hf O O O Hf O Hf O O O O Hf O Hf O O O O Tl Tl Sc O Sc O Tl O Tl O Tl O O Tl", "tags": "01110110011110011111010011011001010100000110011000001100011110110000110111122212122222121112121122212221112212111122212212121121121111112222212111111111111111", "positions_angstrom": [[8.967, 6.445, 8.328], [3.39, 9.454, 12.868], [1.594, 3.543, 12.282], [4.973, 6.998, 9.632], [9.405, 0.626, 8.214], [6.039, 5.432, 11.342], [9.158, 4.815, 10.376], [9.169, 3.607, 6.459], [5.308, 5.463, 5.5], [5.215, 3.685, 13.094], [8.982, 8.568, 13.483], [8.399, 7.094, 13.756], [4.143, 0.722, 14.838], [7.286, 8.563, 8.091], [1.901, 3.538, 7.741], [4.228, 9.448, 11.476], [7.266, 0.523, 9.799], [2.052, 4.315, 9.189], [8.893, 0.142, 9.669], [3.267, 9.51, 10.106], [4.008, 9.13, 7.58], [3.642, 4.727, 9.329], [6.119, 5.39, 7.932], [0.86, 5.498, 9.001], [5.218, 0.258, 11.48], [10.428, 8.341, 16.337], [3.455, 10.267, 8.576], [7.798, 3.732, 12.303], [3.395, 9.819, 14.504], [6.698, 5.622, 6.381], [3.082, 10.198, 5.418], [9.73, 0.648, 10.905], [2.336, 0.606, 7.752], [9.047, 7.493, 16.341], [7.866, 4.524, 6.034], [1.679, 2.211, 13.184], [9.377, 0.523, 6.587], [7.292, 7.122, 6.025], [1.704, 3.716, 6.138], [3.676, 7.601, 5.285], [1.979, 0.696, 6.157], [1.882, 10.282, 14.928], [6.79, 7.129, 13.935], [3.804, 6.419, 7.465], [4.608, 0.813, 9.098], [3.966, 4.364, 13.972], [5.93, 2.691, 10.709], [8.884, 2.026, 6.134], [8.414, 7.812, 9.002], [9.402, 3.874, 8.044], [4.685, 5.792, 8.656], [0.396, 0.261, 6.009], [1.763, 3.53, 10.612], [3.54, 3.332, 15.153], [2.661, 4.949, 5.575], [9.754, 5.168, 8.949], [0.123, 4.007, 5.776], [0.016, 4.059, 12.489], [6.215, 3.878, 11.827], [5.308, 8.198, 11.689], [7.524, 7.366, 10.339], [7.172, 8.71, 6.457], [9.109, 4.67, 11.963], [2.706, 4.591, 12.911], [8.358, 9.813, 6.088], [4.127, 9.036, 5.964], [3.829, 6.07, 5.882], [2.122, 2.226, 5.581], [6.033, 6.996, 10.836], [5.792, 1.116, 10.21], [5.762, 9.239, 5.791], [9.336, 8.998, 9.565], [5.664, 4.385, 18.061], [7.305, 3.088, 18.496], [4.054, 8.568, 15.346], [3.831, 9.413, 22.18], [0.33, 5.532, 23.66], [2.078, 1.577, 23.284], [3.793, 8.366, 18.367], [7.327, 4.169, 22.19], [5.53, 5.75, 19.516], [2.08, 6.829, 23.288], [9.07, 5.58, 21.709], [7.332, 7.977, 23.715], [9.067, 0.329, 21.697], [0.329, 7.975, 23.711], [3.815, 9.655, 20.014], [0.329, 4.166, 22.186], [7.284, 9.7, 20.043], [2.105, 7.097, 17.943], [8.874, 1.813, 17.95], [5.582, 8.299, 21.9], [3.827, 4.444, 20.003], [2.078, 5.578, 21.705], [0.315, 6.918, 19.774], [0.423, 8.399, 18.402], [7.327, 2.724, 23.713], [7.329, 9.415, 22.181], [9.076, 3.053, 21.897], [9.11, 5.692, 19.584], [9.078, 8.299, 21.897], [0.328, 9.414, 22.182], [7.324, 0.282, 23.655], [2.596, 1.688, 17.508], [7.2, 8.438, 18.386], [0.37, 9.719, 20.039], [9.075, 1.578, 23.283], [5.577, 3.052, 21.899], [2.17, 0.574, 19.476], [5.58, 5.581, 21.707], [3.826, 1.71, 19.81], [9.089, 6.955, 17.887], [0.248, 3.12, 17.996], [5.678, 1.888, 17.986], [3.831, 0.279, 23.654], [2.081, 3.05, 21.894], [0.329, 2.722, 23.706], [9.084, 0.546, 19.588], [5.576, 0.33, 21.695], [3.83, 7.974, 23.711], [7.349, 4.419, 20.063], [2.079, 8.3, 21.896], [7.324, 1.704, 19.955], [5.581, 6.828, 23.293], [7.26, 6.909, 19.678], [2.254, 1.763, 15.429], [5.577, 1.575, 23.284], [9.051, 4.309, 18.063], [0.282, 4.417, 20.02], [0.321, 0.282, 23.653], [5.561, 0.576, 19.584], [9.044, 9.527, 18.262], [2.059, 5.678, 19.532], [9.052, 6.42, 15.135], [1.996, 4.264, 18.072], [0.441, 1.675, 19.411], [7.326, 5.532, 23.671], [9.078, 6.83, 23.293], [3.826, 2.722, 23.713], [3.829, 4.166, 22.188], [2.076, 0.327, 21.701], [0.495, 2.518, 16.1], [3.829, 5.532, 23.662], [3.85, 6.95, 19.772], [6.032, 2.006, 15.343], [9.654, 1.514, 13.055], [3.894, 3.112, 18.328], [2.092, 9.592, 18.09], [5.505, 7.165, 15.488], [4.418, 5.726, 14.696], [1.727, 6.561, 15.35], [7.578, 8.239, 16.318], [6.952, 9.816, 13.578], [8.917, 6.119, 12.581], [9.389, 0.267, 15.913], [5.533, 9.61, 18.135], [5.423, 7.125, 17.684], [0.42, 8.933, 11.912]]}, "structure_after_r2SCAN": {"cell_angstrom": [10.5, 10.5, 29.0], "elements": "O O Si O O O O Si O O O Si O O O Si O Si Si O O O O O O O Si O Si Si O O O Si O O Si O Si O Si O O O O Si O O Si O Si O O O O Si O O Si O O Si Si O O Si Si O Si Si O O O Hf O Hf O Hf Hf Hf Hf Hf O O O O O Hf O O O O O O O Hf O Hf O Hf O Hf O O Hf O Hf O Hf O O O Hf O O O O Hf O O O O O Hf O Hf Hf O O O Hf O Hf O O O O Hf O Hf O O O O Tl Tl Sc O Sc O Tl O Tl O Tl O O Tl", "tags": "01110110011110011111010011011001010100000110011000001100011110110000110111122212122222121112121122212221112212111122212212121121121111112222212111111111111111", "positions_angstrom": [[8.967, 6.445, 8.328], [3.373, 9.408, 12.829], [1.582, 3.56, 12.194], [4.974, 7.028, 9.591], [9.405, 0.626, 8.214], [6.01, 5.424, 11.224], [9.131, 4.711, 10.324], [9.169, 3.607, 6.459], [5.308, 5.463, 5.5], [5.188, 3.702, 12.991], [8.929, 8.62, 13.264], [8.358, 7.139, 13.487], [4.095, 0.722, 14.728], [7.286, 8.563, 8.091], [1.901, 3.538, 7.741], [4.207, 9.458, 11.445], [7.272, 0.487, 9.819], [2.05, 4.324, 9.169], [8.903, 0.12, 9.66], [3.238, 9.519, 10.085], [4.008, 9.13, 7.58], [3.635, 4.736, 9.329], [6.119, 5.39, 7.932], [0.86, 5.498, 9.001], [5.174, 0.285, 11.467], [10.364, 8.397, 15.982], [3.455, 10.267, 8.576], [7.783, 3.827, 12.307], [3.314, 9.836, 14.441], [6.698, 5.622, 6.381], [3.082, 10.198, 5.418], [9.775, 0.619, 10.869], [2.336, 0.606, 7.752], [8.965, 7.593, 16.005], [7.866, 4.524, 6.034], [1.685, 2.214, 13.052], [9.377, 0.523, 6.587], [7.292, 7.122, 6.025], [1.704, 3.716, 6.138], [3.676, 7.601, 5.285], [1.979, 0.696, 6.157], [1.795, 10.325, 14.758], [6.748, 7.106, 13.591], [3.804, 6.419, 7.465], [4.608, 0.813, 9.098], [3.949, 4.403, 13.848], [5.986, 2.685, 10.67], [8.884, 2.026, 6.134], [8.414, 7.812, 9.002], [9.402, 3.874, 8.044], [4.685, 5.792, 8.656], [0.396, 0.261, 6.009], [1.734, 3.501, 10.545], [3.539, 3.378, 15.034], [2.661, 4.949, 5.575], [9.754, 5.168, 8.949], [0.123, 4.007, 5.776], [0.021, 4.089, 12.444], [6.219, 3.904, 11.761], [5.29, 8.23, 11.633], [7.516, 7.381, 10.328], [7.172, 8.71, 6.457], [9.12, 4.697, 11.91], [2.693, 4.615, 12.786], [8.358, 9.813, 6.088], [4.127, 9.036, 5.964], [3.829, 6.07, 5.882], [2.122, 2.226, 5.581], [6.02, 7.016, 10.813], [5.799, 1.109, 10.202], [5.762, 9.239, 5.791], [9.352, 8.987, 9.54], [5.603, 4.502, 17.669], [7.235, 3.211, 18.11], [3.915, 8.599, 15.363], [3.761, 9.533, 21.778], [0.259, 5.652, 23.258], [2.008, 1.696, 22.881], [3.735, 8.506, 17.894], [7.256, 4.289, 21.788], [5.462, 5.874, 19.128], [2.009, 6.948, 22.886], [8.999, 5.699, 21.306], [7.261, 8.097, 23.312], [8.996, 0.448, 21.294], [0.258, 8.094, 23.308], [3.756, 9.778, 19.582], [0.258, 4.286, 21.783], [7.221, 9.822, 19.649], [2.022, 7.209, 17.545], [8.813, 1.94, 17.571], [5.511, 8.418, 21.497], [3.757, 4.574, 19.597], [2.007, 5.698, 21.302], [0.242, 7.03, 19.383], [0.37, 8.515, 18.034], [7.256, 2.844, 23.31], [7.258, 9.535, 21.778], [9.005, 3.172, 21.494], [9.029, 5.81, 19.207], [9.008, 8.418, 21.494], [0.257, 9.534, 21.779], [7.253, 0.402, 23.252], [2.496, 1.778, 17.237], [7.148, 8.541, 18.042], [0.293, 9.837, 19.645], [9.004, 1.698, 22.88], [5.507, 3.172, 21.496], [2.117, 0.698, 19.099], [5.51, 5.701, 21.304], [3.773, 1.844, 19.451], [8.942, 7.101, 17.554], [0.167, 3.253, 17.666], [5.596, 2.001, 17.599], [3.76, 0.399, 23.251], [2.01, 3.169, 21.491], [0.259, 2.842, 23.303], [9.016, 0.672, 19.208], [5.506, 0.449, 21.292], [3.759, 8.093, 23.308], [7.282, 4.536, 19.664], [2.009, 8.419, 21.494], [7.247, 1.828, 19.56], [5.51, 6.948, 22.89], [7.185, 7.037, 19.354], [2.187, 1.82, 15.179], [5.506, 1.695, 22.881], [8.976, 4.447, 17.668], [0.21, 4.529, 19.612], [0.25, 0.401, 23.25], [5.482, 0.687, 19.19], [8.982, 9.661, 17.87], [2.002, 5.806, 19.132], [8.953, 6.445, 14.876], [1.926, 4.397, 17.674], [0.361, 1.791, 19.056], [7.255, 5.652, 23.268], [9.007, 6.949, 22.89], [3.755, 2.841, 23.31], [3.759, 4.285, 21.785], [2.006, 0.446, 21.298], [0.44, 2.622, 15.776], [3.758, 5.651, 23.26], [3.789, 7.081, 19.315], [6.016, 2.013, 15.129], [9.512, 1.632, 12.916], [3.826, 3.24, 17.945], [2.018, 9.706, 17.703], [5.502, 7.236, 15.23], [4.388, 5.797, 14.504], [1.633, 6.514, 15.122], [7.498, 8.351, 15.925], [6.965, 9.889, 13.463], [9.017, 6.21, 12.352], [9.375, 0.354, 15.655], [5.491, 9.725, 17.726], [5.441, 7.216, 17.329], [0.488, 8.972, 11.865]]}, "run_times": ["melt and quench of 2 cells with the learned potential PET-MAD, 64 runs (158 atoms): 2,250 to 5,019 s each on 4 vCPUs (AMD EPYC, Intel Xeon).", "r²SCAN relaxation, 125 runs (158 atoms): 89 to 966 s each on 16 vCPUs (AMD EPYC, Intel Xeon).", "HSE06 single point, 4 runs (158 atoms): 521 to 695 s each on 16 vCPUs (AMD EPYC, Intel Xeon)."]}